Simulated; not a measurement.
{"formula": "Ga2TeS2", "space_group": "Cc", "property": "refractive index and optical absorption", "method": {"name": "r²SCAN by independent particles, moved to HSE06's gap, without excitons, local fields, phonons or spin–orbit coupling", "program": "dft", "known_error": "In our tests on 54 crystals with direct gaps over 1.2 eV, it missed the refractive index measured below the gap by 3% on average, while Abbe numbers were about a quarter too high, and absorption near the edge was often only half the measured."}, "notes": ["If p, d or f levels of Te form a band edge, spin–orbit coupling mixes them, which can shrink the spread between polarisations.", "The onsets share the error of HSE06's gap. In our tests on 150 semiconductors to which it gave 1 to 4 eV, HSE06 missed the measured gap by 0.3 eV on average, and was up to about 1 eV too narrow in ionic ones."], "caution": "The crystal's structure or ground state is in some doubt; see the notes after the results.", "values": {"refractive_index_at_long_wavelengths": 2.69, "electronic_permittivity": 7.25, "refractive_index_at_589_nm": 2.93, "refractive_index_at_589_nm_by_polarisation": {"at 20° from a": 2.79, "along b": 3.01, "at 50° from c": 2.99}, "birefringence_at_long_wavelengths": 0.152, "birefringence_at_589_nm": 0.222, "abbe_number": null, "onset_of_direct_absorption_at_1_per_μm_eV": 1.47, "onset_above_band_gap_eV": 0.11, "onset_of_direct_absorption_at_10_per_μm_eV": 2.67, "direct_absorption_at_589_nm_per_μm": 7.2, "efficiency_of_an_ideal_solar_cell_0.5_μm_thick_by_direct_absorption_percent": 28.2}, "structure": {"cell": {"a": 11.749, "b": 6.976, "c": 7.102, "beta": 120.39}, "sites": [["Ga", "4a", 0, 0.073, 0], ["Ga", "4a", 0.1628, 0.4174, 0.4807], ["Te", "4a", 0.218, 0.1032, 0.6861], ["S", "4a", 0.0417, 0.402, 0.1004], ["S", "4a", 0.369, 0.4304, 0.1209]], "relaxed_in": "r²SCAN", "starting_structure": "a calculated one from the Open Quantum Materials Database"}, "ground_state": {"method": "r²SCAN", "program": "dft", "energy_above_hull_meV_per_atom": 76, "magnetic_order": "none"}, "notes_on_the_results": {"notes": ["Every transition is moved up by 0.41 eV, which makes the least direct gap 1.39 eV, as in HSE06. The band gap in HSE06 is 1.36 eV, and without phonons nothing is absorbed between the two.", "The transition across r²SCAN's least direct gap, at Γ, is allowed: its Kane energy 2|p|²/m is 1.37 eV, as a mean over polarisations.", "Some polarisation reaches 1 per μm at 1.40 eV, and at 1.97 eV all of them do, a spread of 0.57 eV. The first polarisation lies at 5° from c and the last nearly perpendicular to the bc plane, 88° apart.", "Up to 8 eV, the mean ε₂, smoothed by 0.1 eV, has a peak of 9.4 at 6.4 eV.", "Light of 589 nm lies above the direct gap, so the index there is the real part of a complex one, which we haven't tested and which can change fast with the wavelength. The mean index doesn't rise from 656 nm to 486, where it is 3.05 and 2.99, so it has no Abbe number.", "Sunlight (AM1.5G) offers 34.2 mA/cm² above the band gap of 1.36 eV, of which a film 500 nm thick on a mirror, with no reflection at its front, absorbs 28.8. With only the radiative loss of a perfect absorber with that gap, a film's efficiency would be 28.2%.", "The remaining notes are on the crystal's structure and ground state.", "The crystal lies 76 meV per atom above another structure of this formula, one from the Materials Project in space group I4_1md.", "Without spin–orbit coupling, a narrow gap in r²SCAN of a compound of Sb, Te, Hg or Tl can be too wide as well as too narrow."]}, "run_times": {"this_property": ["HSE06 single point with band energies (10 atoms, 60 k-points, bands at 6 k-points): 32 s on 16 vCPUs (AMD EPYC).", "r²SCAN single point with independent-particle optics (10 atoms, 5×5×5 k-mesh, 101 bands, k·p interpolation between the k-points): 69 s on 4 vCPUs (AMD EPYC).", "r²SCAN single point with independent-particle optics (10 atoms, 5×5×5 k-mesh, 1 k-point for the optics, 16 empty bands): 26 s on 4 vCPUs (AMD EPYC).", "Together these used 15 vCPU-minutes."]}}